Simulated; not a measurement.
{"fragment": "Nb(CH3)3Cl2", "formula": "NbC3H9Cl2", "covered_by": "N(CH3)2*, 5 in the cell, or 3.3 a nm²", "face": "NbSi₂(10-12)", "about": "Part of a network of reactions for the thermal atomic layer deposition of NbSi2 on itself. The slab was cut from the crystal at rev-vdW-DF2's lattice (a = 4.810, c = 6.607 Å), and is 7.6 Å thick, with its lowest 52% of atoms held and Si outermost. In rev-vdW-DF2 it had the lowest surface energy, by only 1 to 3%, of 24 endings of 6 low-index faces that aren't polar, each in its smallest cell, at chemical potentials midway between those of the film's equilibria with its two neighbouring solids. In rev-vdW-DF2's tests of this slab with Cl, CO and an adatom, a finer k-mesh than the energies' moved an energy of adsorption by up to 0.006 eV (0.5%), a wider cell (where the site was the same) by 0.01 eV (1.0%), and more held layers by 0.03 eV (2.5%), where the percentages are of those energies' mean size.", "method": "Plane-wave PAW DFT in our DFT code. rev-vdW-DF2 made the structures and vibrations, from starts that learned potentials proposed, and r²SCAN+rVV10, optB88-vdW and RPBE are single points on those structures. optB88-vdW is close kin to rev-vdW-DF2, so their agreement shows little. RPBE has no dispersion, so it binds large fragments too weakly, to the slab and to each other. A star marks what is adsorbed. Energies are electronic, with no zero-point energy unless they say so. PET-MAD ran with D3 dispersion. The slab is Nb27Si60, with its lowest 45 atoms held, in a cell of 1.53 nm² by 30 Å, with a dipole correction. Its k-mesh is 2×2 shifted for structures and 3×3 shifted for energies, which are extrapolated from a Gaussian smearing of 0.2 eV. Each energy had a search for lower electronic states. rev-vdW-DF2's also tested for a magnet, and the other methods have spin only where it found one. In a bond or a structure the slab's atoms are marked (s) and the layer's (l), and z is from the slab's highest atom under the layer alone. Atoms count as bonded within 1.22 times the sum of their covalent radii plus 0.1 Å, and hollows of different stacking aren't told apart. Wavenumbers are with the slab held still, so by the reduced mass the stretch of a bond to one of its atoms is too low, by up to about half where that atom is much the lighter. The layer is held still too, so the stretch of a heavy atom's bond to one of its light atoms can be several times too low. The layer's copies are spectators, and whatever the equation names is added to them. Every structure has that same count, which stay whole on the slab but are arranged anew, and its energy is taken against the layer alone, as its own search arranged it, which needn't be the lowest way. What is added can squeeze the spectators into the rest of a small cell, which can cost more than on a wide face at this coverage. Only a metal atom that is added, bare or in a complex, may bond to spectators, and not if one of its ligands is their like. Any other bond to one counts as another species, and so as another step. Whether such a layer would form, or last at a process's temperature, isn't tested here.", "the_layer_alone_in_rev-vdW-DF2": {"copies_by_their_bonds": {"N to 1 Nb and 1 Si": 3, "N to 1 Si": 2}}, "known_errors": ["Against 9 binding energies of H, O and small molecules on Ru, Rh and Ir, derived from measurements, the mean absolute error was 0.33 eV (29% of the mean size) in rev-vdW-DF2, 0.49 (43%) in r²SCAN+rVV10, 0.33 (29%) in optB88-vdW and 0.29 (25%) in RPBE. In rev-vdW-DF2, all of them were too strong. RPBE's error is mostly that of NH₃ and two alkanes, which it binds too weakly or not at all. In rev-vdW-DF2, 7 differences between them of over 0.2 eV (0.61 on average) were 25% off, and 100% had the right sign. So rev-vdW-DF2 missed our pass mark (0.2 eV and 25%, with differences under 50% off and 85% right in sign). Trends between faces are barely tested. No measured case had a halogen, a precursor or a large ligand, or was on Mo or a compound.", "In all 26 whole reactions that were checked against tabulated enthalpies (of metal halides, carbonyls and RuO₄), all four methods put the way from the gaseous precursor to the film too far uphill, by a mean 1.6 to 1.9 eV a molecule (47% to 57% of the mean size). Their spread doesn't show this error, and how it's shared among the steps is unknown.", "That check is of clean faces. Among spectators only two values were checked, water's binding among O on Ru and CO's barrier to burning among O on Rh (with 0.44 of a layer, against the measured 0.5), and the mean absolute error was 0.18 eV (20% of the mean size) in rev-vdW-DF2, 0.33 (37%) in r²SCAN+rVV10, 0.18 (21%) in optB88-vdW and 0.27 (30%) in RPBE. These are too few for a pass.", "A lower arrangement may exist. A fragment that is no step's reactant has seldom had such a start.", "Of 161 random states and tops on covered faces, a search twice as long from another seed found one lower by over 0.1 eV for 29 (18%), by 1.12 eV at most, and only a higher one for 25. It found one for 1 of the 2 that had none.", "In 14 random cases with no spin in the narrower cells, VASP's r²SCAN+rVV10 gave the saddles' heights over their two ends within 0.008 eV of this program's on average (1.0% of their mean size), and 0.04 eV at worst."], "search": "The learned potential PET-MAD relaxed 56 starts, and then 32 changes to the lowest. The starts brought the free molecule down onto the layer or into a hole in it, or took its poses from the clean face, so a lower form may lie behind a barrier. Some were set aside, as one of the slab's atoms left its site (1 start). Another learned potential relaxed the lowest again. DFT relaxed 4 of the proposed structures.", "reaction": "Nb(CH3)3Cl2(g) → Nb(CH3)3Cl2*", "its_energy_eV": {"covered": {"rev-vdW-DF2": -0.86, "r²SCAN+rVV10": -0.94, "optB88-vdW": -0.76, "RPBE": 2.01, "range": "2.95 eV, 258% of their mean size (0.18 eV without RPBE)", "signs": "differ, but only by RPBE's"}, "clean": {"rev-vdW-DF2": -1.72, "r²SCAN+rVV10": -1.68, "optB88-vdW": -1.56, "RPBE": 0.41}}, "rise_from_the_clean_face_eV": {"rev-vdW-DF2": 0.85, "r²SCAN+rVV10": 0.74, "optB88-vdW": 0.8, "RPBE": 1.59, "range": "0.85 eV, 85% of their mean size (0.11 eV without RPBE)", "signs": "agree"}, "entrance": {"about": "A rough estimate of what it costs to get through the layer. PET-MAD pressed the molecule through the layer onto the slab and lifted it off in several ways, and DFT relaxed only the highest point of the lowest one or two, with the height of its centre held and springs that keep its bonds from stretching far, which can raise it. A point whose layer then moved by over 0.8 Å is passed over, so the easiest way in may be lower. It lay 2.3 Å from the slab. That is no saddle, it includes any rearranging of the layer, and the factor has no entropy. In rev-vdW-DF2 it takes 0.9 eV/Å to hold it there, so it's on a steep slope, and the top lies elsewhere. The layer moved by up to 0.3 Å in that relaxation, so a point further in may lie higher.", "above_the_free_molecule_eV": {"rev-vdW-DF2": 0.91, "r²SCAN+rVV10": 0.85, "optB88-vdW": 0.78, "RPBE": 3.27, "range": "2.49 eV, 171% of their mean size (0.13 eV without RPBE)", "signs": "agree"}, "°C": [200, 300, 400], "log10_Boltzmann_factor": {"rev-vdW-DF2": [-9.7, -8.0, -6.8], "r²SCAN+rVV10": [-9.1, -7.5, -6.4], "optB88-vdW": [-8.3, -6.9, -5.8], "RPBE": [-34.9, -28.8, -24.5], "range": [26.6, 21.9, 18.7], "range_without_RPBE": [1.4, 1.1, 1.0]}}, "in_rev-vdW-DF2": {"bonded": "Nb to 3 Nb and 3 Si; C to 1 Si; C to 1 Nb; H to 1 Nb; Cl to 1 Nb (×2)", "bonded_on_the_clean_face": "Nb to 3 Nb and 3 Si; C to 1 Si; C to 1 Nb; H to 1 Nb; Cl to 1 Nb (×2)", "bonds_to_the_slab_Å": {"Nb1–Si(s)": [2.51, 2.54, 3.18], "Nb1–Nb(s)": [3.28, 3.31, 3.39], "C6–Si(s)": [1.97], "C10–Nb(s)": [2.58], "H13–Nb(s)": [2.1], "Cl14–Nb(s)": [2.63], "Cl15–Nb(s)": [2.54]}, "own_bonds_Å": {"Nb1–C2": 2.27, "Nb1–C6": 2.67, "Nb1–C10": 2.28, "C10–H13": 1.15, "Nb1–Cl14": 2.54, "Nb1–Cl15": 2.48}, "bader_charge_e": -1.28, "bader_charges_e": {"Nb1": 1.5, "C2": -0.35, "C6": -0.67, "C10": -0.48, "Cl14": -0.63, "Cl15": -0.6}, "work_function_eV": {"the_layer_alone": 3.5, "with_it": 3.7}, "to_the_nearest_spectators_Å": ["H8–H(l) 2.17", "Cl15–H(l) 2.59", "Cl14–C(l) 3.15"], "structure_Å": "Nb1 0.00 0.00 1.02; C2 -0.09 -0.13 3.29; H3 -1.06 0.09 3.75; H4 0.15 -1.18 3.52; H5 0.68 0.50 3.77; C6 -2.07 1.65 1.33; H7 -1.97 2.73 1.49; H8 -3.13 1.34 1.33; H9 -1.61 1.14 2.20; C10 0.91 2.06 1.37; H11 1.83 1.94 1.95; H12 0.13 2.45 2.06; H13 1.08 3.01 0.74; Cl14 -2.13 -1.34 1.36; Cl15 2.30 -0.69 1.64; Si(s) 0.33 -0.26 -2.13; Nb(s) -2.08 -1.36 -1.27; Nb(s) 1.08 2.21 -1.20; Nb(s) 2.57 -0.72 -0.88; Si(s) -1.45 1.39 -0.52; Si(s) 0.28 -2.09 -0.34; H(l) -4.43 0.18 2.64; H(l) 4.00 1.02 2.59; C(l) -4.05 -3.81 1.76"}, "run_times": ["a search for a fragment's layers with the learned potential PET-MAD (195 atoms): 8,173 s on 16 vCPUs (AMD EPYC).", "anneals by molecular dynamics, and relaxations with a learned potential, and not DFT (132 atoms): 112 s on one shared H100.", "relaxations with a learned potential, and not DFT, 2 runs (132 to 147 atoms): 1 to 2 s each on one shared H100.", "rev-vdW-DF2 relaxation of a slab in our DFT code, 9 runs (132 to 147 atoms): 189 to 1,047 s each on 16 vCPUs (AMD EPYC, Intel Xeon).", "rev-vdW-DF2 single point on a slab in our DFT code, with a search for lower electronic states, 6 runs (132 to 147 atoms): 56 to 527 s each on 16 vCPUs (AMD EPYC, Intel Xeon).", "a search for a fragment's poses with the learned potential PET-MAD (102 atoms): 1,352 s on 16 vCPUs (AMD EPYC).", "a search for a fragment's poses among spectators with the learned potential PET-MAD (147 atoms): 3,150 s on 16 vCPUs (Intel Xeon).", "r²SCAN+rVV10 single point on a slab in our DFT code, with a search for lower electronic states, 4 runs (132 to 147 atoms): 257 to 714 s each on 16 vCPUs (AMD EPYC, Intel Xeon).", "optB88-vdW single point on a slab in our DFT code, with a search for lower electronic states, 4 runs (132 to 147 atoms): 88 to 257 s each on 16 vCPUs (AMD EPYC, Intel Xeon).", "RPBE single point on a slab in our DFT code, with a search for lower electronic states, 4 runs (132 to 147 atoms): 36 to 130 s each on 16 vCPUs (AMD EPYC, Intel Xeon).", "rev-vdW-DF2 force constants of an adsorbate by finite differences in our DFT code, 3 runs (147 atoms): 577 to 1,301 s each on 16 vCPUs (AMD EPYC, Intel Xeon).", "rev-vdW-DF2 relaxation with a molecule's height held in our DFT code, with the learned potential PET-MAD choosing the steps, 2 runs (147 atoms): 281 to 342 s each on 16 vCPUs (Intel Xeon)."]}